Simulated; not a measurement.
{"formula": "FeCo3P4", "space_group": "Pm", "property": "Bader charges", "method": {"name": "r²SCAN, with Bader's analysis of the density", "program": "our DFT code", "known_error": "In our tests on over 100 crystals, our DFT code's and VASP's mean charges of an element differed by 0.01 e in the median, and by about 0.3 e at most, in perchlorates, where our DFT code's match a calculation with all the electrons."}, "notes": ["A Bader charge is not an oxidation state: in a salt it's usually smaller, and in an alloy it also counts how the atoms share the space.", "Our own script averages the atoms' charges, and gives any maximum of the density on a bond between two like atoms of a non-metal or metalloid to those atoms.", "Electrons between the atoms, as in an electride, count as an atom's unless the density has a maximum there."], "caution": "The crystal's structure or ground state is in some doubt; see the notes after the results.", "structure": {"cell": {"a": 4.978, "b": 3.257, "c": 5.528, "beta": 90.14}, "sites": [["Fe", "1a", 0, 0, 0], ["Co", "1a", 0.4999, 0, 0.1004], ["Co", "1b", -0.0024, 0.5, 0.6011], ["Co", "1b", 0.497, 0.5, 0.5013], ["P", "1a", 0.3051, 0, 0.72], ["P", "1a", 0.8116, 0, 0.3794], ["P", "1b", 0.1853, 0.5, 0.2184], ["P", "1b", 0.6946, 0.5, 0.8841]], "relaxed_in": "r²SCAN", "starting_structure": "a calculated one from the Open Quantum Materials Database"}, "values": {"mean_charges_e": {"Fe": 0.36, "Co": 0.23, "P": -0.26}, "mean_basin_volumes_Å3": {"Fe": 9.1, "Co": 9.4, "P": 13.1}}, "ground_state": {"method": "r²SCAN", "program": "our DFT code", "energy_above_hull_meV_per_atom": 0, "magnetic_order": "ferromagnetic", "kind_of_order_is_decided_in_this_method": false}, "notes_on_the_results": {"notes": ["The remaining notes are on the crystal's structure and ground state.", "The magnetic order is undecided, since the lowest states are too close to rank with confidence. DFT often gives a metal weak moments that the real one lacks, so this one's may not be real."]}, "run_times": {"this_property": ["Our DFT code, r²SCAN single point with Bader charges (8 atoms, 924 k-points, spin-polarised): 1.9 min on 16 vCPUs (AMD EPYC)."]}}